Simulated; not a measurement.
{"formula": "Sb3Se4", "space_group": "C2/m", "property": "Bader charges", "method": {"name": "r²SCAN+rVV10, with Bader's analysis of the density", "program": "our DFT code", "known_error": "In our tests on over 100 crystals, our DFT code's and VASP's mean charges of an element differed by 0.01 e in the median, and by about 0.3 e at most, in perchlorates, where our DFT code's match a calculation with all the electrons."}, "notes": ["Sites are numbered by element in the order of the structure's list, and are given only where an element's atoms differ by 0.05 e or more.", "A Bader charge is not an oxidation state: in a salt it's usually smaller, and in an alloy it also counts how the atoms share the space.", "Our own script averages the atoms' charges, and gives any maximum of the density on a bond between two like atoms of a non-metal or metalloid to those atoms.", "Electrons between the atoms, as in an electride, count as an atom's unless the density has a maximum there.", "The values leave out spin–orbit coupling."], "caution": "The crystal's structure or ground state is in some doubt; see the notes after the results.", "values": {"mean_charges_e": {"Sb": 0.88, "Se": -0.66}, "charges_of_unlike_sites_e": {"Sb1": 0.78, "Sb2": 0.93, "Se1": -0.6, "Se2": -0.71}, "mean_basin_volumes_Å3": {"Sb": 24.1, "Se": 32.4}}, "structure": {"cell": {"a": 15.814, "b": 3.925, "c": 7.082, "beta": 112.61}, "sites": [["Sb", "2a", 0, 0, 0], ["Sb", "4i", 0.2578, 0, 0.2672], ["Se", "4i", 0.1356, 0, 0.4671], ["Se", "4i", 0.3779, 0, 0.0343]], "relaxed_in": "r²SCAN+rVV10", "starting_structure": "a calculated one from the Alexandria database"}, "ground_state": {"method": "r²SCAN+rVV10", "program": "our DFT code", "energy_above_hull_meV_per_atom": 137, "magnetic_order": "none"}, "notes_on_the_results": {"notes": ["The remaining notes are on the crystal's structure and ground state.", "Another structure of this formula, one built by analogy with a form of Bi₃Se₄, in space group R-3m, whose strongest bonds, judged by their lengths, form layers, lies 33 meV per atom below the crystal."]}, "run_times": {"this_property": ["Our DFT code, r²SCAN+rVV10 single point with Bader charges (7 atoms, 450 k-points): 14 s on 16 vCPUs (AMD EPYC)."]}}